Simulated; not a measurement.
{"formula": "RbBiP2S6", "space_group": "P2_1", "property": "spin–orbit splittings at the band edges", "method": {"name": "r²SCAN with spin–orbit coupling", "program": "dft", "known_error": "In our tests on 11 semiconductors with no atom heavier than tellurium, r²SCAN's split-off energies were typically 5% under the measured ones (in Carrier and Wei, arXiv:cond-mat/0403409), while its gaps are usually too narrow, and its spin splittings have had only one test against measurement (Sakano et al., arXiv:1205.3005)."}, "notes": ["The bands, and so the gap, were made self-consistent with spin–orbit coupling, with no atom moved.", "Coordinates of k are in the reciprocal axes of the conventional cell.", "The remaining notes are on the crystal's structure and ground state.", "Without spin–orbit coupling, the gap in r²SCAN+rVV10 of a compound of Pb, Bi or Po can be far wider than the real one, as it is in PbTe and Bi₂Te₃.", "With spin–orbit coupling a gap in r²SCAN+rVV10 is usually too narrow, so it needn't be nearer the real one than the gap without."], "structure": {"cell": {"a": 6.689, "b": 7.351, "c": 10.148, "beta": 92.77}, "sites": [["Rb", "2a", 0.211, 0, 0.0012], ["Bi", "2a", 0.283, 0.2328, 0.4833], ["P", "2a", 0.1836, 0.7047, 0.3298], ["P", "2a", 0.2873, 0.4718, 0.2082], ["S", "2a", 0.0786, 0.2942, 0.7475], ["S", "2a", 0.0761, 0.2805, 0.2407], ["S", "2a", 0.1537, 0.5892, 0.5132], ["S", "2a", 0.3055, 0.5459, 0.0226], ["S", "2a", 0.4099, 0.8926, 0.3304], ["S", "2a", 0.4565, 0.89, 0.6881]], "relaxed_in": "r²SCAN+rVV10", "starting_structure": "a guess, made by putting other elements into another crystal's structure, and relaxing or resizing it with learned potentials"}, "values": {"r²SCAN_gap_without_the_coupling_eV": 2.63, "r²SCAN_gap_with_the_coupling_eV": 1.91, "valence_top_at": "zone-boundary point k = (0.5, 0, 0)", "conduction_bottom_at": "near k = (0.04, 0.12, 0.37)", "valence_spin_splitting_meV": 0, "valence_spin_splitting_coefficient_α_eV_Å": 0.06, "conduction_spin_splitting_meV": 62, "conduction_spin_splitting_coefficient_α_eV_Å": 0.27}, "ground_state": {"method": "r²SCAN+rVV10", "program": "dft", "energy_above_hull_meV_per_atom": 0, "magnetic_order": "none"}, "notes_on_the_results": {"notes": ["Without the coupling, neither edge is a threefold level that lies clear of the other bands, so no split-off energy is given.", "Spins at the valence edge: the band's two branches lie within 1 meV of each other. Near the zone-boundary point k = (0.5, 0, 0) they part by 2αk, with a linear coefficient α of 0.06 eV Å roughly along [2 0 1] and next to nothing across it. The spins mix Rashba's pattern with a radial one. Their component along any one axis makes up at most 88% of their squared length, with each direction of k weighted by its splitting squared. Rashba's pattern makes up 20% of the spins' squared length, with the same weights.", "Spins at the conduction edge: the band's two branches lie 62 meV apart. The edge lies 0.137 Å⁻¹ from the zone-boundary point k = (0, 0, 0.5), where time reversal makes them meet, and 26 meV lower than the band there. Near that point they part by 2αk, with a linear coefficient α of 0.27 eV Å roughly across [3 0 1] and 0.17 along it. The spins turn the opposite way to k as k goes round the point, in Dresselhaus's pattern. Their component along any one axis makes up at most 50% of their squared length, with each direction of k weighted by its splitting squared. But the spin–orbit field that splits the branches keeps less to one axis than the spins do, since they follow it more fully along some axes than along others. The field's share, which is the largest α² over the sum of α² along α's three principal axes, is 43%, and counts as the overall share. Rashba's pattern makes up 0% of the spins' squared length, with the same weights."]}, "run_times": {"this_property": ["r²SCAN single point (20 atoms, 24 k-points): 17 s on 4 vCPUs (Intel Xeon).", "r²SCAN single point (20 atoms, 90 k-points): 23 s on 16 vCPUs (Intel Xeon).", "r²SCAN single point with band energies, 2 runs (20 atoms, 24 k-points): 13 s (bands at 58 k-points) and 30 s (bands at 53 k-points) on 16 vCPUs.", "r²SCAN+SOC single point with band energies (20 atoms, 24 k-points, with a search for the band edges over many further k-points): 3.0 min on 16 vCPUs (Intel Xeon).", "Together these used 67 vCPU-minutes."]}}